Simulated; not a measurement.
{"material": "Rh(111) on TiO₂(101) (rutile structure)", "family": "metal films on oxides and halides", "design": {"metal": "Rh(111)", "substrate": "TiO2(101)"}, "interface": "Rh(111) on TiO₂(101) (rutile structure)", "metal_structure": "fcc", "model": "A clean film on a clean face, at 0 K. It is strained to a common cell with at least six of its atoms to a layer, and never to a smaller one or a multiple of that, even where the two lattices match, so it usually meets the face at many different sites. The work of adhesion is the work to part them, or twice the metal's surface energy if that is less. The contact angle follows from it by the Young–Dupré equation.", "method": "r²SCAN+rVV10 with PAW at 450 eV, in the DFT code. The learned potential PET-MAD searched for the face's reconstruction and the film's placing, and DFT relaxed the lowest that it found, with the ceramic's lower half held and the film's outer layers rigid. There is no dipole correction. Each material's crystal and surface energy, and an insulator's band edges, were calculated once beforehand, and aren't among this design's timed runs.", "check_against_measurements": {"summary": "The work of adhesion was compared with published wetting, mostly read at second hand (Harding 1970, Ogino 1973, Li 1992, Gladkikh 2015, and others). Nearly all is of liquid drops, whose works were divided by 0.78, the median ratio of the liquids' measured tensions to the calculated surface energies. On 46 pairs, changes were 0.73 J/m² off, against 0.84 for predicting none, but changes of substrate alone were no better than predicting none, and Fe, Co and Ni on silica came out about 1 J/m² too low. So the least change is supported only for a change of metal. A single contact angle, fitted to all pairs, does better, at 0.60. Pairs that reacted in the laboratory were left out, though some are allowed here, such as Ti on MgO. The angle was not scored, and the height and the barrier are unchecked. Three pairs that were found later, on Y₂O₃ and BaTiO₃, were missed by 0.4 to 0.6 J/m², and leave those figures nearly as they are. Only 16 of the listed crystals were compared, so the rest are unchecked, as are films of Sb, Bi and compounds.", "properties": {"work of adhesion": {"bar": "missed, with an error in a change of 0.73 J/m² where at most 0.45 was allowed, and 73% of signs right where 80% were needed", "least_change_taken_as_resolved": "0.8 J/m²"}}, "failed": {"a work of adhesion's change between two substrates": "an error in a change of 0.68 J/m², against a bar of 0.45 and 0.60 for predicting no change"}}, "known_limit": "The work to part is the strained film's, while the metal's surface energy is the unstrained one. The contact angle, the cap on the work of adhesion and any interface energy therefore mix the two, and may be biased where the strain changes the film's area by over 5%, as it does in this cell. The size of that bias wasn't calculated.", "warnings": ["A barrier below about 1 eV may be no barrier at all, since r²SCAN's Fermi level stops near its own conduction edge, which lies up to 0.8 eV below HSE06's.", "There is no Hubbard U, and no spin unless the metal is a magnet, so electrons that pass to the oxide's cations are poorly described."], "work_of_adhesion_J_per_m2": 1.52, "work_to_part_J_per_m2": 1.52, "work_to_part_before_sides_relax_J_per_m2": 2.22, "work_to_part_by_PET_MAD_J_per_m2": 1.0, "contact_angle_degrees": 116, "metal_surface_energy_J_per_m2": 2.67, "ceramic_surface_energy_mean_of_both_faces_J_per_m2": 1.44, "first_layer_above_highest_ceramic_atom_angstrom": 1.72, "first_layer_to_nearest_ceramic_atom": {"Rh–O": {"least_angstrom": 2.02, "mean_angstrom": 2.4}, "Rh–Ti": {"least_angstrom": 2.49, "mean_angstrom": 2.95}}, "in_the_top_angstrom_of_a_cell_of_the_bare_face": "2 O and 2 Ti", "area_angstrom2": 99.9, "film_principal_strains": [0.0672, 0.0048], "angle_as_laid_between_film_shortest_in_plane_bond_and_face_shortest_repeat_degrees": 7.5, "k_mesh": [4, 2, 1], "electron_barrier_with_HSE06_edges_eV": 0.96, "ceramic_HSE06_gap_on_its_mesh_eV": 3.39, "barrier_range_over_the_middle_atoms_eV": 0.56, "barrier_definition": "The bulk's HSE06 conduction edge, lined up on the electrostatic potential at the slab's middle atoms, less the slab's r²SCAN+rVV10 Fermi level. The range is the span of those atoms' line-ups. That span is between single sites of a thin, relaxed slab, and isn't the mean's error. In 173 test designs the innermost atoms alone moved the mean by at most about 0.25 eV.", "bulk_HSE06_and_r2SCAN_edges_seconds_on_16_CPUs": 7, "structure_relaxed_by_PET_MAD": {"cell_angstrom": [[-5.452, 4.583, 0.0], [-10.903, -9.167, 0.0], [0.0, 0.0, 28.252]], "elements": ["O", "O", "O", "O", "O", "O", "O", "O", "Ti", "Ti", "Ti", "Ti", "Ti", "Ti", "Ti", "Ti", "O", "O", "O", "O", "O", "O", "O", "O", "O", "O", "O", "O", "O", "O", "O", "O", "Ti", "Ti", "Ti", "Ti", "Ti", "Ti", "Ti", "Ti", "O", "O", "O", "O", "O", "O", "O", "O", "O", "O", "O", "O", "O", "O", "O", "O", "Ti", "Ti", "Ti", "Ti", "Ti", "Ti", "Ti", "Ti", "O", "O", "O", "O", "O", "O", "O", "O", "O", "O", "O", "O", "O", "O", "O", "O", "Ti", "Ti", "Ti", "Ti", "Ti", "Ti", "Ti", "Ti", "O", "O", "O", "O", "O", "O", "O", "O", "Rh", "Rh", "Rh", "Rh", "Rh", "Rh", "Rh", "Rh", "Rh", "Rh", "Rh", "Rh", "Rh", "Rh", "Rh", "Rh", "Rh", "Rh", "Rh", "Rh", "Rh", "Rh", "Rh", "Rh", "Rh", "Rh", "Rh", "Rh", "Rh", "Rh", "Rh", "Rh", "Rh", "Rh", "Rh", "Rh", "Rh", "Rh", "Rh", "Rh", "Rh", "Rh", "Rh", "Rh", "Rh", "Rh", "Rh", "Rh", "Rh", "Rh", "Rh", "Rh", "Rh", "Rh", "Rh", "Rh", "Rh", "Rh", "Rh", "Rh"], "positions_angstrom": [[-9.826, -1.323, 5.5], [-9.826, -5.907, 5.5], [-4.374, 3.26, 5.5], [-4.374, -1.323, 5.5], [-7.1, -0.968, 5.5], [-7.1, -5.552, 5.5], [-12.551, -5.552, 5.5], [-1.648, -0.968, 5.5], [-8.551, -4.825, 6.308], [-14.002, -4.825, 6.308], [-3.099, -0.242, 6.308], [-8.551, -0.242, 6.308], [-5.825, -2.05, 6.308], [-11.277, -2.05, 6.308], [-11.277, -6.633, 6.308], [-5.825, 2.534, 6.308], [-7.477, -3.198, 6.947], [-12.928, -3.198, 6.947], [-2.025, 1.386, 6.947], [-7.477, 1.386, 6.947], [-10.203, -3.677, 6.947], [-10.203, -8.261, 6.947], [-4.751, 0.906, 6.947], [-4.751, -3.677, 6.947], [-5.959, -1.374, 7.987], [-11.411, -1.374, 7.987], [-11.411, -5.957, 7.987], [-5.959, 3.21, 7.987], [-8.685, -0.918, 7.987], [-8.685, -5.501, 7.987], [-14.137, -5.501, 7.987], [-3.234, -0.918, 7.987], [-10.287, -4.426, 8.648], [-15.739, -4.426, 8.648], [-4.836, 0.157, 8.648], [-10.287, 0.157, 8.648], [-7.561, -2.449, 8.649], [-13.013, -2.449, 8.649], [-13.013, -7.032, 8.649], [-7.561, 2.135, 8.649], [-9.074, -3.189, 9.462], [-14.526, -3.189, 9.462], [-3.622, 1.395, 9.462], [-9.074, 1.395, 9.462], [-6.348, -3.686, 9.462], [-11.8, -3.686, 9.462], [-11.8, -8.27, 9.462], [-6.348, 0.897, 9.462], [-7.556, -1.408, 10.478], [-7.548, -5.986, 10.471], [-12.983, -5.997, 10.455], [-2.09, -1.417, 10.457], [-10.273, -0.873, 10.474], [-10.27, -5.452, 10.476], [-4.816, 3.702, 10.453], [-4.815, -0.892, 10.451], [-6.344, -4.684, 11.246], [-11.789, -4.668, 11.235], [-0.875, -0.1, 11.216], [-6.33, -0.121, 11.207], [-9.085, -2.177, 11.244], [-9.064, -6.765, 11.224], [-3.591, 2.402, 11.203], [-3.597, -2.198, 11.214], [-10.718, -3.144, 11.949], [-10.698, -7.75, 11.932], [-5.22, 1.392, 11.937], [-5.216, -3.188, 11.964], [-7.977, -3.684, 11.984], [-13.438, -3.716, 11.913], [-2.499, 0.88, 11.93], [-7.923, 0.895, 11.979], [-9.136, -1.414, 13.0], [-9.125, -6.027, 12.991], [-14.58, -6.013, 12.934], [-3.68, -1.395, 12.938], [-6.366, -0.884, 12.953], [-11.873, -0.847, 12.974], [-11.871, -5.434, 12.982], [-6.409, 3.685, 12.951], [-8.11, -4.496, 13.639], [-13.595, -4.459, 13.609], [-2.632, 0.087, 13.593], [-8.025, 0.051, 13.621], [-10.863, -2.399, 13.657], [-10.852, -6.958, 13.604], [-5.325, 2.207, 13.57], [-5.317, -2.381, 13.622], [-6.795, -3.205, 14.401], [-12.449, -3.1, 14.339], [-12.287, -7.82, 14.367], [-6.681, 1.296, 14.513], [-9.678, -3.723, 14.374], [-15.134, -3.786, 14.367], [-4.026, 1.003, 14.385], [-9.429, 0.977, 14.354], [-3.848, -1.055, 16.339], [-6.73, 2.606, 16.249], [-4.073, 1.702, 16.316], [-6.034, -2.874, 16.316], [-8.973, 0.786, 16.337], [-6.396, -0.137, 16.256], [-8.046, -4.789, 16.428], [-11.002, -1.068, 16.357], [-8.482, -1.9, 16.358], [-10.223, -6.527, 16.369], [-13.062, -2.86, 16.32], [-10.482, -3.806, 16.323], [-12.433, -8.364, 16.329], [-15.334, -4.697, 16.236], [-12.772, -5.656, 16.325], [-4.715, 0.232, 18.459], [-2.118, -0.709, 18.378], [-5.037, 3.002, 18.351], [-6.852, -1.534, 18.41], [-4.396, -2.532, 18.441], [-7.303, 1.145, 18.444], [-9.033, -3.455, 18.493], [-6.51, -4.369, 18.508], [-9.418, -0.698, 18.455], [-11.201, -5.265, 18.43], [-8.652, -6.276, 18.461], [-11.561, -2.561, 18.448], [-13.44, -7.138, 18.452], [-10.879, -8.057, 18.462], [-13.777, -4.398, 18.421], [-5.683, 1.467, 20.565], [-3.139, 0.55, 20.565], [-0.595, -0.366, 20.565], [-7.864, -0.366, 20.565], [-5.32, -1.283, 20.565], [-2.776, -2.2, 20.565], [-10.044, -2.2, 20.565], [-7.5, -3.116, 20.565], [-4.956, -4.033, 20.565], [-12.225, -4.033, 20.565], [-9.681, -4.95, 20.565], [-7.137, -5.866, 20.565], [-14.406, -5.866, 20.565], [-11.862, -6.783, 20.565], [-9.318, -7.7, 20.565], [-3.745, -0.977, 22.752], [-6.652, 2.689, 22.752], [-4.108, 1.773, 22.752], [-5.926, -2.811, 22.752], [-8.833, 0.856, 22.752], [-6.289, -0.061, 22.752], [-8.106, -4.644, 22.752], [-11.014, -0.977, 22.752], [-8.47, -1.894, 22.752], [-10.287, -6.477, 22.752], [-13.194, -2.811, 22.752], [-10.65, -3.727, 22.752], [-12.468, -8.311, 22.752], [-15.375, -4.644, 22.752], [-12.831, -5.561, 22.752]]}, "structure_relaxed_by_DFT": {"cell_angstrom": [[-5.452, 4.583, 0.0], [-10.903, -9.167, 0.0], [0.0, 0.0, 28.252]], "elements": ["O", "O", "O", "O", "O", "O", "O", "O", "Ti", "Ti", "Ti", "Ti", "Ti", "Ti", "Ti", "Ti", "O", "O", "O", "O", "O", "O", "O", "O", "O", "O", "O", "O", "O", "O", "O", "O", "Ti", "Ti", "Ti", "Ti", "Ti", "Ti", "Ti", "Ti", "O", "O", "O", "O", "O", "O", "O", "O", "O", "O", "O", "O", "O", "O", "O", "O", "Ti", "Ti", "Ti", "Ti", "Ti", "Ti", "Ti", "Ti", "O", "O", "O", "O", "O", "O", "O", "O", "O", "O", "O", "O", "O", "O", "O", "O", "Ti", "Ti", "Ti", "Ti", "Ti", "Ti", "Ti", "Ti", "O", "O", "O", "O", "O", "O", "O", "O", "Rh", "Rh", "Rh", "Rh", "Rh", "Rh", "Rh", "Rh", "Rh", "Rh", "Rh", "Rh", "Rh", "Rh", "Rh", "Rh", "Rh", "Rh", "Rh", "Rh", "Rh", "Rh", "Rh", "Rh", "Rh", "Rh", "Rh", "Rh", "Rh", "Rh", "Rh", "Rh", "Rh", "Rh", "Rh", "Rh", "Rh", "Rh", "Rh", "Rh", "Rh", "Rh", "Rh", "Rh", "Rh", "Rh", "Rh", "Rh", "Rh", "Rh", "Rh", "Rh", "Rh", "Rh", "Rh", "Rh", "Rh", "Rh", "Rh", "Rh"], "positions_angstrom": [[-9.826, -1.323, 5.5], [-9.826, -5.907, 5.5], [-4.374, 3.26, 5.5], [-4.374, -1.323, 5.5], [-7.1, -0.968, 5.5], [-7.1, -5.552, 5.5], [-12.551, -5.552, 5.5], [-1.648, -0.968, 5.5], [-8.551, -4.825, 6.308], [-14.002, -4.825, 6.308], [-3.099, -0.242, 6.308], [-8.551, -0.242, 6.308], [-5.825, -2.05, 6.308], [-11.277, -2.05, 6.308], [-11.277, -6.633, 6.308], [-5.825, 2.534, 6.308], [-7.477, -3.198, 6.947], [-12.928, -3.198, 6.947], [-2.025, 1.386, 6.947], [-7.477, 1.386, 6.947], [-10.203, -3.677, 6.947], [-10.203, -8.261, 6.947], [-4.751, 0.906, 6.947], [-4.751, -3.677, 6.947], [-5.959, -1.374, 7.987], [-11.411, -1.374, 7.987], [-11.411, -5.957, 7.987], [-5.959, 3.21, 7.987], [-8.685, -0.918, 7.987], [-8.685, -5.501, 7.987], [-14.137, -5.501, 7.987], [-3.234, -0.918, 7.987], [-10.287, -4.426, 8.648], [-15.739, -4.426, 8.648], [-4.836, 0.157, 8.648], [-10.287, 0.157, 8.648], [-7.561, -2.449, 8.649], [-13.013, -2.449, 8.649], [-13.013, -7.032, 8.649], [-7.561, 2.135, 8.649], [-9.074, -3.189, 9.462], [-14.526, -3.189, 9.462], [-3.622, 1.395, 9.462], [-9.074, 1.395, 9.462], [-6.348, -3.686, 9.462], [-11.8, -3.686, 9.462], [-11.8, -8.27, 9.462], [-6.348, 0.897, 9.462], [-7.561, -1.41, 10.438], [-7.552, -6.003, 10.444], [-12.97, -6.001, 10.411], [-2.077, -1.42, 10.403], [-10.277, -0.873, 10.435], [-10.259, -5.45, 10.458], [-4.802, 3.708, 10.416], [-4.812, -0.884, 10.405], [-6.358, -4.728, 11.199], [-11.774, -4.613, 11.279], [-0.823, -0.008, 11.247], [-6.38, -0.154, 11.166], [-9.116, -2.273, 11.295], [-9.129, -6.792, 11.243], [-3.582, 2.426, 11.162], [-3.568, -2.166, 11.18], [-10.728, -3.118, 11.938], [-10.678, -7.757, 11.92], [-5.21, 1.383, 11.896], [-5.221, -3.187, 11.897], [-7.986, -3.668, 11.968], [-13.434, -3.748, 11.906], [-2.484, 0.873, 11.88], [-7.915, 0.914, 11.964], [-9.142, -1.386, 12.995], [-9.11, -6.026, 12.98], [-14.571, -6.054, 12.911], [-3.706, -1.374, 12.897], [-6.376, -0.874, 12.915], [-11.868, -0.824, 12.956], [-11.845, -5.458, 12.968], [-6.429, 3.656, 12.924], [-8.084, -4.543, 13.692], [-13.552, -4.522, 13.625], [-2.624, 0.096, 13.544], [-8.017, 0.044, 13.599], [-10.857, -2.28, 13.793], [-10.769, -6.87, 13.815], [-5.312, 2.197, 13.497], [-5.32, -2.397, 13.522], [-6.818, -3.13, 14.356], [-12.492, -3.062, 14.264], [-12.304, -7.828, 14.286], [-6.664, 1.281, 14.51], [-9.709, -3.707, 14.288], [-15.16, -3.875, 14.263], [-4.05, 0.964, 14.364], [-9.424, 1.02, 14.285], [-3.817, -1.025, 16.254], [-6.736, 2.603, 16.172], [-4.06, 1.728, 16.246], [-6.02, -2.848, 16.242], [-8.974, 0.8, 16.249], [-6.38, -0.093, 16.19], [-8.036, -4.785, 16.284], [-10.983, -1.053, 16.237], [-8.456, -1.881, 16.252], [-10.217, -6.478, 16.212], [-13.059, -2.871, 16.223], [-10.476, -3.782, 16.213], [-12.421, -8.331, 16.238], [-15.285, -4.627, 16.169], [-12.772, -5.63, 16.237], [-4.707, 0.253, 18.372], [-2.132, -0.698, 18.308], [-5.05, 3.023, 18.285], [-6.86, -1.539, 18.341], [-4.378, -2.498, 18.362], [-7.292, 1.159, 18.369], [-9.025, -3.431, 18.393], [-6.51, -4.346, 18.407], [-9.418, -0.692, 18.366], [-11.208, -5.243, 18.358], [-8.66, -6.233, 18.378], [-11.567, -2.538, 18.365], [-13.434, -7.113, 18.365], [-10.871, -8.023, 18.368], [-13.761, -4.358, 18.341], [-5.671, 1.494, 20.463], [-3.127, 0.578, 20.463], [-0.583, -0.339, 20.463], [-7.852, -0.339, 20.463], [-5.308, -1.256, 20.463], [-2.764, -2.172, 20.463], [-10.032, -2.172, 20.463], [-7.488, -3.089, 20.463], [-4.944, -4.006, 20.463], [-12.213, -4.006, 20.463], [-9.669, -4.922, 20.463], [-7.125, -5.839, 20.463], [-14.394, -5.839, 20.463], [-11.85, -6.756, 20.463], [-9.305, -7.672, 20.463], [-3.733, -0.95, 22.65], [-6.64, 2.716, 22.65], [-4.096, 1.8, 22.65], [-5.913, -2.784, 22.65], [-8.821, 0.883, 22.65], [-6.277, -0.034, 22.65], [-8.094, -4.617, 22.65], [-11.002, -0.95, 22.65], [-8.457, -1.867, 22.65], [-10.275, -6.45, 22.65], [-13.182, -2.784, 22.65], [-10.638, -3.7, 22.65], [-12.455, -8.284, 22.65], [-15.363, -4.617, 22.65], [-12.819, -5.534, 22.65]]}, "run_times": ["search of a film's placings with PET-MAD (156 atoms): 103 s on 16 vCPUs (AMD EPYC).", "r²SCAN+rVV10 relaxation of a slab, 5 runs (60 to 156 atoms): 41 to 855 s each on 16 vCPUs (AMD EPYC).", "r²SCAN+rVV10 levels of a slab (156 atoms): 153 s on 16 vCPUs (AMD EPYC)."]}